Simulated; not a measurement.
{"formula": "Y2NiGe2", "space_group": "C2/m", "property": "relaxed structure and formation energy", "method": {"name": "r²SCAN", "program": "dft", "known_error": "On alloys and other crystals with few anions or none in our tests, it missed measured formation enthalpies by 0.05 eV per atom and volumes by 1.5% on average. Its competing phases and elements may have used any of our builds. Put on one zero, their energies agreed within 0.13 meV per atom in nine of ten, but about one magnetic run in fifty ended in another state."}, "notes": ["A learned potential took the relaxation's first steps, and DFT finished it. No distortion of lower symmetry was looked for, except any that an order of spins or orbitals brings, so the crystal may be unstable against one.", "The hull is built from a list of measured and predicted phases of these elements, in the same method. Most of those were relaxed by a learned potential and then loosely by DFT, which in a few left the potential's cell as it was.", "In our tests the cohesive energies of 22 transition metals missed by 0.4 eV per atom on average, and a compound carries its elements' errors in proportion.", "The states at the Fermi level are averaged over about 0.1 eV.", "A label such as Y1 counts that element's sites, in the structure's order.", "The formation energy is relative to hcp Y (ferromagnetic in r²SCAN, unlike the real metal; the moments lower that metal by about 40 meV per Y atom), ferromagnetic fcc Ni and diamond Ge.", "Our list of phases has no other structure of this formula, so none was compared.", "r²SCAN can give a metal moments that are too large, or that the real one lacks, and can choose the wrong order."], "caution": "Some of these results are doubtful; see the notes after them.", "values": {"formation_energy_eV_per_atom": -0.886, "energy_above_hull_meV_per_atom": 10, "cohesive_energy_eV_per_atom": 5.02, "band_gap_eV": 0.0, "states_at_fermi_level_per_eV_per_atom": 0.49, "unenhanced_sommerfeld_coefficient_mJ_per_K2_per_mol_of_atoms": 1.16, "density_g_per_cm3": 6.43, "volume_Å3_per_atom": 19.73, "magnetic_order": "ferromagnetic", "kind_of_order_is_decided_in_this_method": false, "net_moment_μB_per_formula_unit": 0.61, "dimensions_of_bonding": 3, "is_polar": false, "nearest_neighbours_Å": {"Ni–Ge": 2.39, "Y–Ge": 2.93}, "neighbours": {"Y1": "7 Ge at 2.93 to 3.19 Å, 4 Ni (2 at 3.03, 1 at 3.04 and 1 at 3.11 Å) and 4 Y (1 at 3.52, 1 at 3.59 and 2 at 3.68 Å)", "Y2": "6 Ge at 2.97 to 3.05 Å, 2 Ni at 3.15 Å and 6 Y at 3.47 to 3.68 Å", "Ni": "4 Ge (2 at 2.39, 1 at 2.47 and 1 at 2.60 Å) and 6 Y at 3.03 to 3.15 Å", "Ge1": "3 Ni (2 at 2.39 and 1 at 2.60 Å), 1 Ge at 2.84 Å and 6 Y at 2.97 to 3.19 Å", "Ge2": "1 Ni at 2.47 Å, 1 Ge at 2.64 Å and 7 Y at 2.93 to 3.05 Å"}, "shortest_distances_of_other_pairs_Å": {"Ni–Ni": 3.52}, "lowest_mixture_of_other_formulas": [{"formula": "Y3Ni2Ge3", "space_group": "Cmcm", "share_of_atoms": 0.8, "formation_energy_eV_per_atom": -0.875, "structure_is_by_analogy": true}, {"formula": "YGe", "space_group": "Cmcm", "share_of_atoms": 0.2, "formation_energy_eV_per_atom": -0.977, "structure_is_from": "the Materials Project"}], "energy_above_that_mixture_meV_per_atom": 10}, "structure": {"cell": {"a": 10.424, "b": 4.209, "c": 10.205, "beta": 118.22}, "sites": [["Y", "4i", 0.0079, 0, 0.3313], ["Y", "4i", 0.188, 0, 0.1063], ["Ni", "4i", 0.2742, 0, 0.6482], ["Ge", "4i", 0.3459, 0, 0.4366], ["Ge", "4i", 0.4884, 0, 0.1235]], "relaxed_in": "r²SCAN", "before_relaxation": {"source": "a calculated one from the Open Quantum Materials Database", "space_group": "C2/m", "cell": {"a": 10.454, "b": 4.224, "c": 10.251, "beta": 117.83}, "sites": [["Y", "4i", 0.0068, 0, 0.3322], ["Y", "4i", 0.188, 0, 0.1108], ["Ni", "4i", 0.2771, 0, 0.6544], ["Ge", "4i", 0.3434, 0, 0.4379], ["Ge", "4i", 0.4832, 0, 0.1212]]}}, "notes_on_the_results": {"notes": ["The relaxed crystal is itself among the listed phases, one from OQMD.", "The magnetic order is undecided, since the lowest states are too close to rank with confidence."]}, "run_times": {"relaxation_and_ground_state": ["The learned potential PET-OMat, first guess at the structure, which DFT may not use (10 atoms): 13 s on 4 vCPUs (AMD EPYC).", "r²SCAN single point, 2 runs (10 atoms): 15 s (240 k-points, light settings) and 17 s (64 k-points, spin-polarised) on 4 vCPUs (AMD EPYC).", "r²SCAN single point, 20 runs (spin-polarised): from 11 s (10 atoms, 240 k-points, light settings) to 1.8 min (40 atoms, 80 k-points, light settings) on 16 vCPUs (AMD EPYC), summing to 12 min.", "r²SCAN relaxation (10 atoms, 240 k-points, spin-polarised, 6 steps): 42 s on 16 vCPUs (AMD EPYC).", "r²SCAN single point with band energies (10 atoms, 512 k-points, bands at 282 k-points, spin-polarised): 51 s on 16 vCPUs (AMD EPYC).", "Together these used 3.8 vCPU-hours."]}}